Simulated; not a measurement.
{"step": "SiH3N(CH3)2* → N(CH3)2* + SiH3*", "covered_by": "N(CH3)2*, 4 in the cell, or 3.6 a nm²", "face": "CoSi₂(111)", "about": "Part of a network of reactions for the thermal atomic layer deposition of CoSi2 on itself. The slab was cut from the crystal at rev-vdW-DF2's lattice (a = 5.349 Å), and is 10.7 Å thick, with its lowest 50% of atoms held and Si outermost. In rev-vdW-DF2 it had the lowest surface energy of 18 endings of 9 low-index faces that aren't polar, each in its smallest cell, at chemical potentials midway between those of the film's equilibria with its two neighbouring solids. In rev-vdW-DF2's tests of this slab with Cl, CO and an adatom, a finer k-mesh than the energies' moved an energy of adsorption by up to 0.02 eV (1.6%), a wider cell (where the site was the same) by 0.01 eV (1.2%), and more held layers by 0.09 eV (7.5%), where the percentages are of those energies' mean size.", "method": "Plane-wave PAW DFT in our DFT code. rev-vdW-DF2 made the structures and vibrations, from starts that learned potentials proposed, and r²SCAN+rVV10, optB88-vdW and RPBE are single points on those structures. optB88-vdW is close kin to rev-vdW-DF2, so their agreement shows little. RPBE has no dispersion, so it binds large fragments too weakly, to the slab and to each other. A star marks what is adsorbed. Energies are electronic, with no zero-point energy unless they say so. PET-MAD ran with D3 dispersion. The slab is Co36Si72, with its lowest 54 atoms held, in a cell of 1.12 nm² by 30 Å, with a dipole correction. Its k-mesh is 2×2 shifted for structures and 3×3 shifted for energies, which are extrapolated from a Gaussian smearing of 0.2 eV. Each energy had a search for lower electronic states. rev-vdW-DF2's also tested for a magnet, and the other methods have spin only where it found one. In a bond or a structure the slab's atoms are marked (s) and the layer's (l), and z is from the slab's highest atom under the layer alone. Atoms count as bonded within 1.22 times the sum of their covalent radii plus 0.1 Å, and hollows of different stacking aren't told apart. Wavenumbers are with the slab held still, so by the reduced mass the stretch of a bond to one of its atoms is too low, by up to about half where that atom is much the lighter. The layer is held still too, so the stretch of a heavy atom's bond to one of its light atoms can be several times too low. The layer's copies are spectators, and whatever the equation names is added to them. Every structure has that same count, which stay whole on the slab but are arranged anew, and its energy is taken against the layer alone, as its own search arranged it, which needn't be the lowest way. What is added can squeeze the spectators into the rest of a small cell, which can cost more than on a wide face at this coverage. Only a metal atom that is added, bare or in a complex, may bond to spectators, and not if one of its ligands is their like. Any other bond to one counts as another species, and so as another step. Whether such a layer would form, or last at a process's temperature, isn't tested here. Each reactant and product is at its lowest found, in a cell of its own with the whole layer. But SiH3N(CH3)2* was sought by landing the free molecule, so a lower form may lie behind a barrier. A path may pass through such a form, and the values still count from the given one.", "the_layer_alone_in_rev-vdW-DF2": {"copies_by_their_bonds": {"N to 1 Co and 1 Si": 4}}, "search": "The learned potential PET-MAD began 18 scans and 40 guesses with the bonds half made, tried tops in 80 further arrangements of the spectators, and refined the lowest. DFT tried 2 of its lowest paths, and a lower one may exist. Moves between sites, of the spectators too, are taken to be faster than the step.", "known_errors": ["Against 15 barriers of small molecules on Ru, Rh, Ir and NiAl, derived from measurements (three are those of functionals that match molecular beams, one of them RPBE), the mean absolute error was 0.41 eV (46% of the mean size) in rev-vdW-DF2, 0.50 (55%) in r²SCAN+rVV10, 0.35 (39%) in optB88-vdW and 0.16 (18%) in RPBE. On average rev-vdW-DF2 put the 7 from the gas 0.56 eV (77%) too low, the 5 splittings on the surface 0.29 eV (31%) too low and the 3 recombinations 0.28 eV (22%) too high. In rev-vdW-DF2, 29 differences between them of over 0.2 eV (0.87 on average) were 58% off, and 86% had the right sign. So rev-vdW-DF2 missed our pass mark (0.2 eV and 25%, with differences under 50% off and 85% right in sign). RPBE met it. Trends between faces are barely tested. No measured case had a halogen, a precursor or a large ligand, or was on Mo or a silicide.", "That check is of clean faces. Among spectators only two values were checked, water's binding among O on Ru and CO's barrier to burning among O on Rh (with 0.44 of a layer, against the measured 0.5), and the mean absolute error was 0.18 eV (20% of the mean size) in rev-vdW-DF2, 0.33 (37%) in r²SCAN+rVV10, 0.18 (21%) in optB88-vdW and 0.27 (30%) in RPBE. These are too few for a pass.", "A lower arrangement may exist. A fragment that is no step's reactant has seldom had such a start.", "Of 161 random states and tops on covered faces, a search twice as long from another seed found one lower by over 0.1 eV for 29 (18%), by 1.12 eV at most, and only a higher one for 25. It found one for 1 of the 2 that had none.", "In 14 random cases with no spin in the narrower cells, VASP's r²SCAN+rVV10 gave the saddles' heights over their two ends within 0.008 eV of this program's on average (1.0% of their mean size), and 0.04 eV at worst."], "outcome": "On the lowest proposed path DFT couldn't converge this step's saddle, so the barrier is only an estimate, which may be too high or too low. The top is no stationary point: DFT relaxed it with its reacting coordinates held where PET-MAD's path was highest, and with springs on any other bond within the adsorbate that was about to part. Its distances from the slab were held too, as a first relaxation slid away from that point or was otherwise unsound. ", "in_rev-vdW-DF2": {"apart": {"SiH3N(CH3)2*": "it lies clear of the slab"}, "at_the_top": {"bonds_to_the_slab_Å": {"H11–Si(s)": [1.58]}, "own_bonds_Å": {"C1–N5": 1.46, "N5–C6": 1.45, "N5–Si10": 1.72, "Si10–H11": 1.77, "Si10–H12": 1.5, "Si10–H13": 1.49}, "bader_charge_e": -0.37, "bader_charges_e": {"C1": 0.34, "N5": -1.41, "C6": 0.34, "Si10": 2.31}, "work_function_eV": {"the_layer_alone": 3.21, "with_it": 3.47}, "wavenumbers_cm-1": "99i 58 80 103 134 142 168 234 266 280 322 375 527 649 709 768 800 926 983 1043 1072 1108 1180 1266 1389 1406 1417 1431 1447 1460 1699 2065 2199 2864 2893 2946 2953 2993 3052", "to_the_nearest_spectators_Å": ["H7–H(l) 1.99", "H13–H(l) 2.00", "H11–H(l) 2.15"], "structure_Å": "C1 0.00 0.00 3.53; H2 -0.76 -0.33 2.80; H3 -0.53 0.47 4.38; H4 0.52 -0.89 3.92; N5 0.96 0.94 2.98; C6 0.54 2.33 2.99; H7 1.20 2.93 2.35; H8 0.56 2.74 4.02; H9 -0.48 2.47 2.59; Si10 2.39 0.40 2.19; H11 1.41 -0.84 1.39; H12 3.25 1.60 2.50; H13 2.96 -0.70 3.01; Si(s) 1.60 -1.40 -0.07; H(l) 2.62 4.15 3.01; H(l) 3.84 -2.46 3.39; H(l) 1.09 -2.56 2.65"}}, "notes": ["SiH3N(CH3)2* is bound differently on the clean face (N to 1 Si), so the two faces' values are of unlike states.", "The clean face's top is no saddle.", "In RPBE the reactant lies above the free molecule at this structure, so barriers and rates from that state mean little there."], "notes_on_the_results": {"doubts": ["The clean face's top moves an atom of the slab by 0.89 Å, so it doesn't simply lie on the face as that was cut."]}, "run_times": ["a search for a fragment's layers with the learned potential PET-MAD (189 atoms): 5,840 s on 16 vCPUs (AMD EPYC).", "anneals by molecular dynamics, and relaxations with a learned potential, and not DFT (144 atoms): 57 s on one shared H100.", "relaxations with a learned potential, and not DFT (144 atoms): 1 s on one shared H100.", "rev-vdW-DF2 relaxation of a slab in our DFT code, 5 runs (144 atoms): 57 to 262 s each on 16 vCPUs (AMD EPYC, Intel Xeon).", "rev-vdW-DF2 single point on a slab in our DFT code, with a search for lower electronic states, 3 runs (144 to 157 atoms): 74 to 1,150 s each on 16 vCPUs (Intel Xeon).", "a search for a fragment's poses with the learned potential PET-MAD (121 atoms): 1,353 s on 16 vCPUs (AMD EPYC).", "a search for a step's saddles with the learned potential PET-MAD, 2 runs (121 to 157 atoms): 6,139 to 7,739 s each on 16 vCPUs (AMD EPYC).", "a search for a fragment's poses among spectators with the learned potential PET-MAD (157 atoms): 903 s on 16 vCPUs (AMD EPYC).", "rev-vdW-DF2 search for a saddle and its ends in our DFT code, with the learned potential PET-MAD choosing the steps, 2 runs (157 atoms): 5,164 to 7,791 s each on 16 vCPUs (AMD EPYC, Intel Xeon).", "r²SCAN+rVV10 single point on a slab in our DFT code, with a search for lower electronic states, 2 runs (144 to 157 atoms): 220 to 383 s each on 16 vCPUs (AMD EPYC, Intel Xeon).", "optB88-vdW single point on a slab in our DFT code, with a search for lower electronic states, 2 runs (144 to 157 atoms): 76 to 107 s each on 16 vCPUs (AMD EPYC, Intel Xeon).", "RPBE single point on a slab in our DFT code, with a search for lower electronic states, 2 runs (144 to 157 atoms): 48 to 154 s each on 16 vCPUs (AMD EPYC, Intel Xeon).", "rev-vdW-DF2 relaxation of a held top in our DFT code, with the learned potential PET-MAD choosing the steps, 2 runs (157 atoms): 148 to 326 s each on 16 vCPUs (AMD EPYC, Intel Xeon).", "rev-vdW-DF2 force constants of an adsorbate by finite differences in our DFT code, 3 runs (157 atoms): 420 to 528 s each on 16 vCPUs (AMD EPYC)."]}